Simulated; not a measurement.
{"formula": "CuSbS3", "space_group": "R-3", "property": "point defect", "of": {"defect": "Co on Cu's site"}, "method": {"name": "HSE06 supercell at one k-point, with the atoms held where r²SCAN+rVV10 left them after a search in PBEsol, and corrected for its size", "program": "VASP 6.6.1, with our DFT code for the band gap and the permittivities, and pydefect 0.10.1 for the correction", "known_error": "Twelve levels of V to Ni in five semiconductors, none an oxide or halide, lay 0.2 eV too near the valence band on average and up to 0.75."}, "notes": ["Where Co has a partly filled d or f shell, its levels are less sure, since its structures and spins come from semilocal functionals, and a hybrid too can misplace such a shell.", "Only the nearest neighbours are listed, so longer bonds may be left out.", "The remaining notes are on the crystal's structure and ground state.", "r²SCAN+rVV10 puts Cu's and Ag's filled d levels too high, so such a compound's gap is typically 0.6 to 1.1 eV too narrow, and can close."], "caution": "Some of these results are doubtful; see the notes after them.", "structure": {"cell": {"a": 6.282, "c": 18.16}, "sites": [["Cu", "6c", 0, 0, 0.0752], ["Sb", "6c", 0, 0, 0.3345], ["S", "18f", 0.0033, 0.3522, 0.9168]], "relaxed_in": "r²SCAN+rVV10", "starting_structure": "a calculated one from the Alexandria database"}, "values": {"host_band_gap_eV": 0.87, "stable_charges": null, "transition_levels": [{"charges": "+2/+1", "above_valence_band_eV": null, "below_conduction_band_eV": null}, {"charges": "+1/0", "above_valence_band_eV": null, "below_conduction_band_eV": null}]}, "ground_state": {"method": "r²SCAN+rVV10", "program": "our DFT code", "energy_above_hull_meV_per_atom": 38, "magnetic_order": "none"}, "notes_on_the_results": {"notes": ["Charges from +4 to 0 were calculated, in a supercell of 60 atoms whose images lie 11.3 Å apart. There, at one mean-value k-point, away from Γ, VASP relaxed 25 defect structures with PBEsol, and then, with r²SCAN+rVV10, the best at each charge that the defect held. A relaxation stops, often at its first step in the second functional, once it is predicted to gain under 4 meV more in the first or 8 meV in the second, and that gain is counted. One that runs out of steps may have up to 50 meV left. The size correction (after Kumagai and Oba) uses a static permittivity of 7.3 to 18.4 by axis, from our DFT code's perturbation theory with r²SCAN. That functional gives this crystal a direct gap of only 0.34 eV, so the permittivity is a rough one, from a coarse k-mesh that avoids the points of high symmetry.", "VASP then ran HSE06 on two of the defect's structures and on the perfect cell, with the atoms held. Those are the states that were stable in r²SCAN or might become so, with any other spin that lay lowest in PBEsol but that neither of the two could hold, and the hybrid hasn't tested any other charge. The valence-band top is the perfect cell's highest level, moved by r²SCAN's step from its k-point to the true top, and the gap of 0.9 eV is HSE06's by our DFT code. These values leave out spin–orbit coupling, which narrows the ground state's gap by 0.02 eV.", "As the Fermi level rises through the gap, the defect's charge seems to go from +2 to +1, then 0. (+2/+1) isn't settled: at a charge of +1, not every starting structure settled in the search for a distortion that traps its electron. (+1/0) isn't settled: at a charge of +1, not every starting structure settled in the search for a distortion that traps its electron. It isn't known whether the defect can turn negative.", "Counting from the valence-band top, the study from r²SCAN+rVV10's energies, in the same gap, has (+2/+1) not settled; (+1/0) not settled. Not all of that study's levels are settled.", "At a charge of +2, it has 6 S at 2.31 Å, where Cu had 3 S at 2.21 Å, and lies 1.4 Å off the site, and one Cu atom has moved 1.6 Å away from the defect's site.", "In HSE06 some of the charge is in a band at a charge of +1, so that state is left out.", "These further numbers aren't settled. A state at a charge of +1 isn't counted, since some of the charge is in a band. If it is counted, then by HSE06's own states, at +2 and +1, (+2/+1) lies 0.08 eV inside the conduction band. The energy of so spread an electron depends on the cell. At its one k-point, the perfect crystal's lowest empty level lies 0.26 eV above the conduction-band bottom, and the electron gains up to 0.11 eV by exchange with itself."]}, "run_times": {"this_property": ["Our DFT code, r²SCAN single point, 2 runs (10 atoms): 8 s (4×4×4 k-mesh) and 12 s (200 k-points) on 4 vCPUs (AMD EPYC).", "Our DFT code, r²SCAN single point with band energies (10 atoms, 100 k-points, bands at 112 k-points): 9 s on 16 vCPUs (AMD EPYC).", "Our DFT code, r²SCAN single point with band energies (10 atoms, 100 k-points, bands at 13 k-points): 15 s on 4 vCPUs (AMD EPYC).", "Our DFT code, HSE06 single point with band energies (10 atoms, 81 k-points, bands at 2 k-points): 77 s on 16 vCPUs (AMD EPYC).", "Our DFT code, HSE06 single point (10 atoms, 81 k-points): 57 s on 16 vCPUs (AMD EPYC).", "Our DFT code, r²SCAN single point with band energies (10 atoms, 98 k-points, bands at 4 k-points): 6 s on 4 vCPUs (AMD EPYC).", "Our DFT code, r²SCAN DFPT permittivity and Born charges with their ground state (10 atoms, 50 k-points): 2.4 min on 16 vCPUs (AMD EPYC).", "Our DFT code, r²SCAN DFPT Γ-point phonons with their ground state (10 atoms, 50 k-points): 8.3 min on 16 vCPUs (AMD EPYC).", "pydefect, finite-size charge corrections, 21 runs: 2 to 3 s each on 4 vCPUs (AMD EPYC), summing to 51 s.", "Its runs, timed or not, include those on the perfect crystal, and the semilocal search for the defect's structures."]}}